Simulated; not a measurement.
{"material": "amorphous Zn₀.₈Si₀.₂O₀.₇₃N₀.₃₁ on GaN", "family": "amorphous insulators on GaN and silicon carbide", "design": {"channel": "GaN", "host": "Zn", "guest": "Si", "share": 0.2, "nitrogen": 0.3}, "what": "band alignment of amorphous Zn₀.₈Si₀.₂O₀.₇₃N₀.₃₁ on GaN(0001)", "method": "The line-up is the mean of 10 stacks in r²SCAN, and the insulator's edges are the median of 6 vibrating cells in dielectric-dependent PBE0. All were quenched with the learned potential PET-MAD. The channel's edges are HSE06's, with spin–orbit coupling. The code is our DFT code, but for the channel's lattice and spin–orbit shift and the permittivity, which are VASP's. The interfaces are abrupt, with no interlayer. A stack has a gap if r²SCAN gives it over 0.3 eV at its one k-point. The others are averaged in, and the barriers are unsound if they are the majority. The optical permittivity is from r²SCAN in VASP.", "check_against_measurements": {"summary": "Barriers for holes were compared with 18 photoemission values from three groups, mostly of simple oxides on GaN. A change of insulator within one group's values was 0.63 eV off, against 1.03 eV for predicting no change, but among the metal oxides alone it was hardly better than predicting no change. Barriers for electrons failed the same check (1.6 eV off, no better than no change), and oxynitrides, the interface's own dipole and the other properties are unchecked.", "properties": {"barrier for holes": {"bar": "missed, with an error in a change of 0.63 eV, where 0.5 was allowed and predicting no change gives 1.03", "least_change_taken_as_resolved": "0.65 eV"}}, "failed": {"barrier for electrons": "an error in a change of 1.63 eV, against a bar of 0.50 and 1.60 for predicting no change"}}, "known_limit": "Against 12 measured cases on GaN and SiC, ten of this method's conduction edges were within about 0.8 eV, as often high as low. MgO's was about 3 eV too low, and that of an oxide of Al and Ti 1.5 eV too high. So a change in the barrier for electrons between insulators was no better than predicting none.", "caveats": ["By our own rule, a cell is partly crystallised if its cations' strongest Bragg peak is over half a perfect crystal's. Glassy ones have 0.15 to 0.4 of it, and some lie between.", "The hybrid's gaps of these glasses can miss those of real films by about 2 eV either way. Silica's is 9.9 eV against a measured 8.9 (Afanas'ev and Stesmans, 2000), and MgO's barriers on GaN are 2.3 eV for holes and 0.1 for electrons, against a measured 1.2 and 2.8 (Supardan and colleagues, 2019)."], "against_photoemission": "This very pair wasn't compared. In the check's ZnO on GaN, the barrier for holes is 0.71 eV below one group's measured value. Nitrogen moves the valence edge, and this design may miss by another amount.", "percent_of_stacks_with_a_gap": 90.0, "channel_gap_ev": 3.154, "values": {"electron_barrier_ev": 0.16, "hole_barrier_ev": 0.025, "insulator_gap_ev": 3.339, "density_g_cm3": 4.485, "optical_permittivity": 3.877}, "standard_errors_of_sampling": {"electron_barrier_ev": 0.114, "hole_barrier_ev": 0.134, "insulator_gap_ev": 0.109, "density_g_cm3": 0.055, "optical_permittivity": 0.048}, "partly_crystallised_but_counted_with_the_rest": {"stacks": "0 of 10", "cells_of_the_glass": "0 of 6"}, "definitions": "The barrier for holes is the channel's valence edge less the insulator's, and that for electrons is the insulator's conduction edge less the channel's. By our own rule, the glass's valence edge passes over one filled level for every 20 anions, which in oxides usually puts it 0.2 to 0.7 eV under the highest, and with nitrogen can put it further. Its conduction edge passes over up to as many empty levels that are spread over fewer than ten atoms.", "run_times": ["r²SCAN and HSE06 on the channel's crystal in our DFT code (4 atoms): 11 s on 16 vCPUs (Intel Xeon).", "melt, quench and vibrations of the glass with PET-MAD, 6 runs (143 atoms): 1,059 to 3,430 s each on 4 vCPUs (AMD EPYC, Intel Xeon).", "r²SCAN relaxation of the glass in our DFT code, 6 runs (143 atoms): 361 to 1,495 s each on 16 vCPUs (Intel Xeon).", "levels of the glass in our DFT code, once with HSE06 and twice with dielectric-dependent PBE0, 6 runs (143 atoms): 1,026 to 1,611 s each on 16 vCPUs (Intel Xeon).", "melt and quench of the insulator on the channel with PET-MAD, 10 runs (329 atoms): 772 to 2,306 s each on 16 vCPUs (AMD EPYC, Intel Xeon).", "r²SCAN relaxation of the stack in our DFT code, 10 runs (419 atoms): 436 to 1,204 s each on 16 vCPUs (Intel Xeon)."]}